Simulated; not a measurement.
{"material": "amorphous Si₅₀Li₂₅Sr₂₅ oxide", "family": "silicate glasses and oxynitrides", "design": {"base": "Si", "second": "Sr", "second_percent": 25, "third": "Li", "third_percent": 25, "fourth": null, "fourth_percent": 0, "nitrogen": 0}, "nominal_atomic_percent": {"Li": 10.53, "O": 57.89, "Si": 21.05, "Sr": 10.53}, "method": "One cell of this glass, which learned potentials quenched from the melt and DFT then relaxed. One cell's values scatter about the glass's. Springs kept the hot anions from pairing. So fast a quench leaves more disorder than a real glass has, and the composition may really crystallise or unmix. VASP then calculated the cells in r²SCAN+rVV10 at one k-point, without spin. A learned potential proposes how the ions follow a strain or a field, and directions in which it slides are pinned. That can leave one cell's modulus a fifth too high. The moduli are Voigt's averages, an upper bound. Neighbours are counted within 1.32 times the cation's usual distance to its three nearest anions, and their means are over the cations. The mean bond length averages each kind of bond's median. The formation energy is from the elements' crystals and molecules, with no correction. The electrons' responses are plain r²SCAN's. The spectrum is of independent electrons on a finer mesh, with the empty bands raised by HSE06's shift. Tauc's line is fitted where α is 30,000 to 200,000 per cm, and no gap is given where it ends well below the cells' lowest transitions. The index is at 633 nm, from ε∞ in a finite field, with that spectrum's dispersion.", "check_against_measurements": {"summary": "Against measurements on dense films and bulk glasses of oxides and oxynitrides, this method's mean error, and its root-mean-square error in a change, were: density 1% low and 5% (45 cases); Young's modulus 18% low and 21% (29 cases); index 1% high and 3% (34 cases); dielectric constant κ 3% low and 37% (76 cases); Tauc gap 13% low and 23% (31 cases, and 1 with no value). Over amorphous materials of all sorts, they were 1% high and 2% for 50 bond lengths, and 1% high and 13% for 53 coordination numbers. No formation energy or thermal conductivity was compared.", "properties": {"density": {"bar": "met", "least_change_taken_as_resolved": "12%"}, "Young's modulus": {"bar": "missed, with an error in a change of 21% (23% among films), against a bar of 11% and 64% for predicting no change", "least_change_taken_as_resolved": "26%"}, "refractive index": {"bar": "missed, with an error in a change of 4.1% among films, against a bar of 3.5% and 19% for predicting no change", "least_change_taken_as_resolved": "7%"}, "dielectric constant κ": {"bar": "missed, with an error in a change of 37% (45% among films), against a bar of 15% and 90% for predicting no change", "least_change_taken_as_resolved": "45%"}, "Tauc gap": {"bar": "missed, with an error in a change of 23%, against a bar of 9% and 39% for predicting no change", "least_change_taken_as_resolved": "26%"}, "mean bond length": {"bar": "missed, with an error in a change of 2.7% among films, against a bar of 2% and 22% for predicting no change", "least_change_taken_as_resolved": "4%"}, "mean coordination number": {"bar": "missed, with an error in a change of 13% (15% among films), against a bar of 10% and 69% for predicting no change", "least_change_taken_as_resolved": "17%"}}}, "atoms_in_the_cell": {"Li": 10, "O": 58, "Si": 21, "Sr": 11}, "density_g_per_cm3": 3.129, "youngs_modulus_gpa": 72.992, "mean_coordination": 4.762, "mean_bond_length_angstrom": 2.079, "formation_energy_ev_per_atom": -3.019, "bulk_modulus_gpa": 56.24, "shear_modulus_gpa": 28.431, "failures": [], "structure_from_the_learned_potential": {"cubic_cell_side_angstrom": 11.098, "positions_angstrom": {"Li": [[2.398, 8.175, 5.943], [7.868, 7.397, 6.522], [10.983, 10.118, 9.464], [10.923, 7.747, 7.962], [7.384, 9.217, 4.126], [8.944, 0.632, 4.986], [7.884, 9.225, 8.369], [1.987, 0.211, 5.795], [3.128, 5.659, 1.088], [7.234, 1.896, 8.199]], "O": [[10.627, 2.63, 0.232], [1.447, 1.158, 1.204], [5.871, 10.361, 5.291], [10.721, 8.562, 3.529], [10.538, 6.025, 4.363], [4.056, 4.27, 4.404], [5.749, 2.781, 1.773], [8.965, 6.761, 10.733], [8.535, 2.128, 9.592], [5.902, 1.609, 4.048], [5.1, 8.537, 0.7], [1.896, 9.589, 4.758], [1.348, 9.781, 2.145], [4.351, 8.199, 5.657], [2.87, 6.628, 9.524], [1.114, 6.489, 0.44], [11.079, 0.08, 4.059], [11.055, 2.433, 2.82], [9.342, 9.796, 10.276], [6.944, 6.147, 9.175], [6.539, 8.583, 7.189], [10.943, 3.214, 8.824], [4.7, 5.611, 8.117], [9.158, 5.045, 8.616], [0.713, 8.337, 9.633], [7.512, 1.269, 6.197], [9.002, 7.643, 8.17], [3.614, 0.027, 2.145], [6.737, 9.821, 9.821], [2.671, 10.504, 10.864], [6.798, 6.453, 1.295], [2.674, 4.004, 8.687], [1.768, 1.879, 4.735], [2.584, 0.91, 7.45], [6.179, 8.247, 3.096], [3.491, 6.591, 3.22], [7.778, 8.759, 0.992], [7.128, 3.98, 3.92], [9.98, 0.35, 1.551], [9.364, 6.801, 2.228], [7.547, 0.129, 0.803], [10.935, 4.808, 6.688], [8.632, 4.569, 0.994], [4.607, 1.134, 9.153], [6.551, 3.656, 8.184], [0.75, 7.32, 6.377], [4.88, 1.369, 6.458], [4.433, 10.062, 7.54], [0.45, 5.87, 9.023], [1.818, 5.273, 5.02], [10.146, 2.146, 5.276], [8.137, 1.981, 2.559], [8.422, 7.646, 4.693], [11.009, 0.801, 9.535], [8.274, 10.644, 3.459], [4.321, 4.781, 10.709], [2.248, 4.431, 2.462], [6.914, 5.689, 6.522]], "Si": [[7.909, 9.918, 10.905], [10.99, 1.595, 1.423], [8.37, 6.11, 1.055], [6.379, 8.058, 1.53], [1.309, 6.894, 9.99], [4.133, 0.579, 7.733], [0.224, 1.72, 4.323], [2.904, 5.199, 3.733], [0.481, 5.95, 5.657], [8.563, 6.484, 9.155], [6.285, 5.195, 7.906], [9.669, 7.318, 3.808], [6.131, 0.892, 5.495], [2.303, 10.832, 1.263], [0.715, 9.775, 3.715], [10.102, 2.084, 9.76], [8.426, 0.436, 2.176], [3.624, 5.12, 9.315], [6.739, 2.705, 3.046], [10.722, 4.714, 8.315], [5.324, 9.224, 6.395]], "Sr": [[5.112, 11.097, 0.118], [5.887, 6.07, 4.322], [2.103, 1.79, 9.679], [10.629, 8.548, 0.771], [3.558, 2.356, 2.889], [2.981, 3.304, 6.401], [11.039, 4.753, 1.787], [6.721, 3.652, 10.781], [8.414, 3.665, 5.976], [5.03, 8.072, 9.339], [3.905, 8.939, 3.337]]}}, "structure_relaxed_by_dft": {"cubic_cell_side_angstrom": 11.062, "positions_angstrom": {"Li": [[2.398, 8.155, 5.951], [7.848, 7.374, 6.497], [10.965, 10.079, 9.399], [10.883, 7.739, 7.95], [7.347, 9.185, 4.123], [8.929, 0.572, 5.042], [7.892, 9.245, 8.321], [1.981, 0.203, 5.794], [3.157, 5.679, 1.115], [7.144, 1.818, 8.194]], "O": [[10.572, 2.626, 0.254], [1.456, 1.188, 1.24], [5.792, 10.328, 5.226], [10.679, 8.521, 3.508], [10.503, 5.987, 4.348], [4.075, 4.262, 4.411], [5.728, 2.794, 1.776], [8.945, 6.712, 10.682], [8.49, 2.105, 9.56], [5.918, 1.632, 4.037], [5.08, 8.52, 0.664], [1.899, 9.547, 4.739], [1.326, 9.765, 2.134], [4.336, 8.135, 5.645], [2.863, 6.617, 9.503], [1.115, 6.497, 0.476], [11.024, 0.069, 4.078], [10.986, 2.423, 2.848], [9.298, 9.775, 10.184], [6.914, 6.106, 9.135], [6.542, 8.596, 7.139], [10.908, 3.201, 8.821], [4.662, 5.582, 8.067], [9.135, 5.027, 8.523], [0.721, 8.334, 9.616], [7.475, 1.2, 6.216], [8.965, 7.626, 8.133], [3.614, 0.018, 2.151], [6.693, 9.831, 9.764], [2.657, 10.507, 10.822], [6.77, 6.426, 1.271], [2.626, 3.999, 8.678], [1.762, 1.872, 4.737], [2.562, 0.931, 7.454], [6.163, 8.23, 3.065], [3.526, 6.543, 3.117], [7.755, 8.733, 0.945], [7.163, 3.989, 3.911], [9.961, 0.323, 1.553], [9.323, 6.764, 2.21], [7.527, 0.14, 0.798], [10.991, 4.766, 6.668], [8.589, 4.517, 0.979], [4.637, 1.158, 9.115], [6.505, 3.617, 8.13], [0.727, 7.318, 6.355], [4.836, 1.374, 6.41], [4.41, 10.041, 7.503], [0.434, 5.867, 9.027], [1.851, 5.311, 4.978], [10.109, 2.123, 5.327], [8.135, 1.992, 2.527], [8.373, 7.6, 4.669], [10.981, 0.798, 9.536], [8.234, 10.624, 3.468], [4.327, 4.766, 10.668], [2.259, 4.37, 2.455], [6.893, 5.669, 6.493]], "Si": [[7.876, 9.912, 10.841], [10.949, 1.593, 1.444], [8.339, 6.063, 1.034], [6.358, 8.031, 1.498], [1.309, 6.887, 9.986], [4.117, 0.595, 7.708], [0.209, 1.71, 4.345], [2.93, 5.175, 3.697], [0.5, 5.938, 5.63], [8.536, 6.45, 9.105], [6.247, 5.165, 7.865], [9.627, 7.276, 3.786], [6.1, 0.88, 5.467], [2.294, 10.813, 1.266], [0.703, 9.736, 3.707], [10.06, 2.076, 9.75], [8.405, 0.438, 2.174], [3.602, 5.106, 9.287], [6.749, 2.722, 3.029], [10.718, 4.697, 8.289], [5.295, 9.196, 6.356]], "Sr": [[5.093, 0.03, 0.127], [5.91, 6.05, 4.288], [2.091, 1.797, 9.673], [10.558, 8.54, 0.76], [3.575, 2.319, 2.94], [2.946, 3.322, 6.393], [11.011, 4.738, 1.813], [6.68, 3.611, 10.733], [8.363, 3.622, 6.022], [5.034, 8.038, 9.291], [3.892, 8.895, 3.314]]}}, "run_times": ["melt and quench on the learned potential PET-MAD-S 1.6 (with VASP's single points, to correct its pressure), 6 runs (98 to 101 atoms): 5,914 to 7,505 s each on 4 vCPUs (AMD EPYC).", "r²SCAN+rVV10 relaxation in VASP, 6 runs (98 to 101 atoms): 317 to 981 s each on 16 vCPUs (AMD EPYC, Intel Xeon).", "r²SCAN response to a field in VASP, 4 runs (98 to 101 atoms): 1,314 to 1,871 s each on 16 vCPUs (AMD EPYC).", "r²SCAN+rVV10 force constants in VASP, 4 runs (98 to 101 atoms): 363 to 696 s each on 16 vCPUs (AMD EPYC, Intel Xeon).", "r²SCAN+rVV10 elastic constants in VASP, 6 runs (98 to 101 atoms): 744 to 1,038 s each on 16 vCPUs (AMD EPYC, Intel Xeon).", "HSE06 levels in VASP, 4 runs (98 to 101 atoms): 117 to 241 s each on 16 vCPUs (AMD EPYC, Intel Xeon).", "r²SCAN optical spectrum in VASP, 4 runs (98 to 101 atoms): 406 to 715 s each on 16 vCPUs (AMD EPYC, Intel Xeon)."]}